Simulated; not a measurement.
{"formula": "La2Ga5Al", "space_group": "Amm2", "property": "relaxed structure and formation energy", "method": {"name": "r²SCAN", "program": "dft", "known_error": "On alloys and other crystals with few anions or none in our tests, it missed measured formation enthalpies by 0.05 eV per atom and volumes by 1.5% on average. Its competing phases and elements may have used any of our builds. Put on one zero, their energies agreed within 0.13 meV per atom in nine of ten, but about one magnetic run in fifty ended in another state."}, "notes": ["A learned potential took the relaxation's first steps, and DFT finished it. No distortion of lower symmetry was looked for, except any that an order of spins or orbitals brings, so the crystal may be unstable against one.", "The hull is built from a list of measured and predicted phases of these elements, in the same method. Most of those were relaxed by a learned potential and then loosely by DFT, which in a few left the potential's cell as it was.", "The states at the Fermi level are averaged over about 0.1 eV.", "A label such as La1 counts that element's sites, in the structure's order.", "The formation energy is relative to double hcp La, α-Ga and fcc Al.", "Our list of phases has no other structure of this formula, so none was compared."], "values": {"formation_energy_eV_per_atom": -0.63, "energy_above_hull_meV_per_atom": 45, "cohesive_energy_eV_per_atom": 3.84, "band_gap_eV": 0.0, "states_at_fermi_level_per_eV_per_atom": 0.3, "unenhanced_sommerfeld_coefficient_mJ_per_K2_per_mol_of_atoms": 0.71, "density_g_per_cm3": 6.24, "volume_Å3_per_atom": 21.72, "magnetic_order": "none", "dimensions_of_bonding": 3, "is_polar": true, "nearest_neighbours_Å": {"Ga–Al": 2.72, "Ga–Ga": 2.74, "La–Ga": 3.17}, "neighbours": {"La1": "10 Ga at 3.17 to 3.37 Å and 2 Al at 3.25 Å [distorted anticuboctahedron]", "La2": "10 Ga at 3.18 to 3.37 Å and 2 Al at 3.37 Å [distorted anticuboctahedron]", "Ga1": "6 Ga (4 at 2.74 and 2 at 2.75 Å) and 4 La (2 at 3.21 and 2 at 3.36 Å)", "Ga2": "2 Al at 2.73 Å, 4 Ga (1 at 2.75, 1 at 2.76 and 2 at 2.78 Å) and 4 La (2 at 3.18, 1 at 3.34 and 1 at 3.37 Å)", "Ga3": "1 Al at 2.72 Å, 5 Ga (2 at 2.74 and 3 at 2.78 Å) and 4 La (2 at 3.17, 1 at 3.34 and 1 at 3.37 Å)", "Al": "6 Ga (2 at 2.72 and 4 at 2.73 Å) and 4 La (2 at 3.25 and 2 at 3.37 Å)"}, "lowest_mixture_of_other_formulas": [{"formula": "LaGa3", "space_group": "C2/m", "share_of_atoms": 0.5, "formation_energy_eV_per_atom": -0.682, "structure_is_by_analogy": true}, {"formula": "LaGa2Al", "space_group": "C2/m", "share_of_atoms": 0.5, "formation_energy_eV_per_atom": -0.667, "structure_is_by_analogy": true}], "energy_above_that_mixture_meV_per_atom": 45}, "structure": {"cell": {"a": 4.493, "b": 6.69, "c": 11.566}, "sites": [["La", "2a", 0, 0, 0], ["La", "2b", 0.5, 0, 0.3328], ["Ga", "2a", 0, 0, 0.5312], ["Ga", "4d", 0, 0.2062, 0.737], ["Ga", "4e", 0.5, 0.208, 0.595], ["Al", "2b", 0.5, 0, 0.7967]], "relaxed_in": "r²SCAN", "before_relaxation": {"source": "a calculated one from the Open Quantum Materials Database", "space_group": "Amm2", "cell": {"a": 4.539, "b": 6.679, "c": 11.488}, "sites": [["La", "2a", 0, 0, 0], ["La", "2b", 0.5, 0, 0.3305], ["Ga", "2a", 0, 0, 0.5247], ["Ga", "4d", 0, 0.2099, 0.7379], ["Ga", "4e", 0.5, 0.2116, 0.5928], ["Al", "2b", 0.5, 0, 0.8005]]}}, "notes_on_the_results": {"notes": ["The relaxed crystal is itself among the listed phases, one from OQMD.", "No moments survive from a start with parallel spins."]}, "run_times": {"relaxation_and_ground_state": ["The learned potential PET-MAD, first guess at the structure, which DFT may not use (8 atoms): 10 s on 4 vCPUs (AMD EPYC).", "r²SCAN single point, 4 runs (8 atoms): from 11 s (168 k-points, light settings) to 25 s (480 k-points) on 4 vCPUs (AMD EPYC), summing to 67 s.", "r²SCAN relaxation, 2 runs (8 atoms): 10 s (252 k-points, 5 steps) and 16 s (480 k-points, 4 steps) on 16 vCPUs (AMD EPYC).", "r²SCAN single point with band energies (8 atoms, 288 k-points, bands at 219 k-points): 13 s on 16 vCPUs (AMD EPYC).", "Together these used 16 vCPU-minutes."]}}